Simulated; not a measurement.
{"formula": "MgSnAsP", "space_group": "Cc", "property": "spontaneous polarisation and its reversal", "method": {"name": "r²SCAN+rVV10, with a search for a non-polar structure from which the Berry phase could be followed, at 0 K", "program": "The DFT code, with our own scripts for that search", "known_error": "The error of these figures isn't known, since our tests against measurement counted no such run."}, "notes": ["Of five far references that were found, DFT was given only the one that a learned potential, PET-OMat, chose after relaxing each itself. No value here is the potential's.", "References were sought only in the crystal's primitive cell. An antipolar order that needs a larger cell wasn't tried, and could lie far lower, even below the crystal.", "The search can miss a real ferroelectric, as in our tests it did NaNO₂, which reverses by turning its groups.", "The values leave out spin–orbit coupling.", "The remaining notes are on the crystal's structure and ground state.", "The gap in r²SCAN+rVV10 is typically 20 to 30% too narrow, by our tests."], "caution": "Some of these results are doubtful; see the notes after them.", "structure": {"cell": {"a": 8.455, "b": 8.457, "c": 7.181, "beta": 125.78}, "sites": [["Mg", "4a", 0, 0.1332, 0], ["Sn", "4a", 0.0102, 0.3784, 0.5001], ["As", "4a", 0.131, 0.1234, 0.7495], ["P", "4a", 0.1301, 0.3782, 0.2507]], "relaxed_in": "r²SCAN+rVV10", "starting_structure": "a calculated one from the Open Quantum Materials Database"}, "values": {"spontaneous_polarisation_μC_per_cm2": null, "switching_barrier_upper_bound_meV_per_atom": null, "polar_well_depth_upper_bound_meV_per_atom": null, "ideal_switching_field_upper_bound_MV_per_cm": null}, "ground_state": {"method": "r²SCAN+rVV10", "program": "dft", "energy_above_hull_meV_per_atom": 2, "magnetic_order": "none"}, "notes_on_the_results": {"notes": ["This run failed a check, so its figures are only in these notes, as calculated, and aren't given as values. The non-polar structure that was found is so distant that, without a firm path to it, it says little of the polar well.", "No polarisation or barrier is given. The reference is a non-polar structure halfway to the reversed crystal, but it has no gap, or one under 0.15 eV, in r²SCAN+rVV10 (whose gaps are usually too narrow). Each atom is taken straight to a nearby place of its kind in the reversed copy, so routes on which a group turns far, and most on which layers slide, aren't tried.", "Relaxed with its symmetry held, the reference has space group Imma, and came out 419 meV per atom above the crystal.", "With its own axes and origin, it has a = 5.827 Å, b = 7.683 Å and c = 7.741 Å, with Mg at 4e (0, 0.25, 0.2716), Sn at 4e (0, 0.25, 0.7425), As at 4a (0, 0, 0) and P at 4b (0, 0, 0.5).", "The reference lies so high that it says little of how firmly the crystal is polar, and no depth is given for the polar well.", "The search found only far references, which take a large shear, or a shift of over 1.2 Å for some atom or 0.56 Å as a root mean square. A real crystal may well not switch by so long a route."]}, "run_times": {"this_property": ["The learned potential PET-OMat, screening of polarisation-switching paths (8 atoms, 5 paths): 28 s on 4 vCPUs (AMD EPYC).", "r²SCAN+rVV10 relaxation (8 atoms, 48 k-points, 17 steps): 28 s on 4 vCPUs (AMD EPYC).", "r²SCAN+rVV10 relaxation, 3 runs (8 atoms): from 19 s (252 k-points, 7 steps) to 29 s (245 k-points, 15 steps) on 16 vCPUs (AMD EPYC), summing to 71 s.", "Together these used 23 vCPU-minutes."]}}